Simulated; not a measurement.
{"material": "amorphous Si₃₄Nb₃₃Ta₂₈Pb₅ oxide", "nominal_atomic_percent": {"Nb": 10.14, "O": 69.28, "Pb": 1.54, "Si": 10.45, "Ta": 8.6}, "how_its_cells_were_made": "The learned potential PET-MAD-S 1.6 cooled 6 melts of about 98 atoms (starting temperature 3900 to 4500 K) at 87 to 98 K/ps, with its pressure corrected to DFT's, to 45% of their starting temperature, and then to 300 K in a few ps. VASP, in r²SCAN+rVV10 without spin, then relaxed each glass's atoms and volume at 0 K. Springs kept the hot anions from pairing. So fast a quench leaves more disorder than a real glass has, and the composition may really crystallise or unmix.", "cell": "Number 2 of 6. One cell's values scatter about the glass's.", "atoms_in_the_cell": {"Nb": 10, "O": 68, "Pb": 1, "Si": 11, "Ta": 8}, "structure": {"method": "A learned potential's quench, last relaxed in r²SCAN+rVV10 by our DFT code.", "cubic_cell_side_angstrom": 11.248, "positions_angstrom": {"Nb": [[5.87, 0.04, 2.35], [4.8, 6.66, 10.8], [5.55, 11.13, 6.07], [11.12, 3.32, 10.66], [2.13, 7.58, 0.8], [3.84, 3.7, 4.43], [2.99, 1.32, 8.29], [10.73, 9.17, 1.1], [8.95, 10.83, 7.93], [10.22, 5.41, 6.23]], "O": [[7.43, 6.76, 8.35], [1.23, 2.58, 3.07], [4.9, 9.28, 6.3], [1.65, 3.98, 0.64], [7.29, 2.98, 7.61], [4.34, 7.82, 0.87], [9.62, 5.12, 7.98], [0.56, 1.09, 5.04], [9.44, 1.09, 6.75], [1.64, 8.99, 2.14], [5.71, 10.75, 4.2], [8.78, 1.11, 0.83], [0.79, 4.96, 6.61], [5.59, 1.78, 5.87], [2.29, 6.13, 1.84], [6.42, 1.64, 2.51], [2.45, 8.44, 6.69], [10.17, 9.96, 6.67], [2.34, 4.93, 4.16], [2.75, 7.35, 10.3], [8.08, 2.28, 4.83], [7.74, 4.23, 9.89], [3.46, 3.92, 6.17], [7.12, 10.89, 7.02], [6.5, 6.11, 0.15], [6.97, 8.73, 10.24], [1.03, 9.67, 8.33], [8.08, 4.84, 6.07], [2.19, 11.1, 3.46], [9.87, 1.65, 3.2], [8.87, 6.9, 10.44], [3.56, 2.35, 0.02], [5.65, 4.14, 4.48], [7.93, 3.59, 0.97], [4.38, 6.81, 6.1], [10.92, 7.26, 6.77], [3.84, 0.19, 7.02], [9.62, 2.5, 9.9], [1.56, 0.74, 9.48], [10.39, 3.64, 5.35], [1.72, 2.19, 7.17], [4.44, 0.21, 1.1], [4.05, 4.96, 11.1], [0.69, 9.94, 10.93], [3.15, 5.58, 8.08], [10.72, 10.86, 1.97], [11.18, 1.98, 0.81], [8.84, 8.97, 8.54], [10.34, 11.22, 9.15], [3.55, 3.82, 2.27], [0.32, 7.52, 0.4], [3.25, 1.88, 4.44], [9.68, 6.38, 4.62], [6.09, 1.8, 10.87], [11.07, 5.4, 2.73], [10.21, 4.76, 0.04], [10.2, 8.04, 2.57], [0.99, 3.84, 9.24], [3.62, 2.96, 8.65], [8.64, 6.06, 2.08], [9.19, 9.49, 0.14], [7.84, 11.24, 9.79], [6.97, 10.37, 1.08], [5.75, 5.0, 7.45], [4.22, 0.36, 9.68], [0.8, 9.2, 4.72], [4.94, 7.13, 8.86], [3.3, 8.69, 4.22]], "Pb": [[3.48, 9.16, 8.79]], "Si": [[1.78, 1.33, 4.0], [0.57, 10.71, 9.52], [4.59, 6.11, 7.57], [7.7, 10.06, 10.91], [3.29, 3.77, 0.66], [8.06, 7.83, 9.36], [10.15, 1.11, 1.72], [3.76, 8.28, 5.74], [9.89, 6.5, 3.03], [4.59, 1.15, 11.02], [1.98, 9.51, 3.65]], "Ta": [[7.67, 4.86, 8.06], [8.31, 5.44, 0.33], [0.44, 8.88, 6.58], [10.02, 1.87, 5.11], [6.86, 3.23, 5.75], [2.08, 4.06, 7.65], [7.91, 2.31, 10.88], [1.43, 4.45, 2.61]]}}, "density": {"method": "The volume that VASP's r²SCAN+rVV10 gave after the learned potential's quench.", "known_error": "It was 4% from the measured density (root mean square) in 45 oxide glasses and dense films.", "g_per_cm3": 4.64}, "thermal_conductivity": {"method": "Calculated by the harmonic theory of Allen and Feldman, in r²SCAN+rVV10 without spin, by our plane-wave PAW DFT code. That relaxed the cell's atoms again at its volume, to 0.003 eV/Å, and found its force constants by perturbation theory, at 500 eV and Γ. They were interpolated to 4×4×4 wavevectors, with the long-ranged forces of the Born charges. A mode's diffusivity sums its couplings to the others by the heat flux, and we gave that sum's delta function a Gaussian's standard deviation of 1.2 meV, which is four spacings of the lower half of the modes. The modes have Bose–Einstein statistics, and the structure is frozen at every temperature. Anharmonicity, the long free paths of sound waves, any electrons' heat and a film's interfaces are left out.", "known_error": "It usually reads low, and it failed its check on films. For about 55 bulk oxide glasses at room temperature, it gave a median 0.8 of the measured value, and 0.65 to 1.1 for eight in ten. About a quarter of those were measured as diffusivities, which we multiplied by our own heat capacities. For 19 oxide and nitride films the median was 0.8 too, but that range was 0.5 to 1.6, and it predicted the changes between one laboratory's films no better than assuming none. In–Zn and In–Ga–Zn oxides read 0.45 to 0.75, and no oxide of Hf or Zr could be checked. Other temperatures are nearly unchecked, and the cold values can be much lower still, as Si₃N₄'s was at 100 K.", "at_300_k_w_per_m_k": 0.663, "along_x_y_and_z_at_300_k_w_per_m_k": [0.673, 0.687, 0.628], "by_temperature_w_per_m_k": {"100 K": 0.341, "150 K": 0.462, "200 K": 0.548, "250 K": 0.612, "300 K": 0.663, "400 K": 0.733, "500 K": 0.777, "600 K": 0.806}}, "dielectric_response": {"method": "Perturbation theory in r²SCAN+rVV10 by our DFT code, on a shifted 2×2×2 mesh, with the ions' part from the harmonic modes at Γ. One soft mode can dominate that part in a cell.", "known_error": "These weren't themselves checked against measurements. In 356 oxide cells both constants were a median 2% above those of a method in VASP, whose static constant erred by about 25% against measured oxides. That one was 1.6 to 1.8 times too high for five of nine films with much La or Zr, and only 0.4 to 0.6 of the four highest measured constants, those of Nb₂O₅, SrTa₂O₆, LaLuO₃ and a bismuth borate.", "electronic_dielectric_constant": 3.56, "static_dielectric_constant": 13.0, "mean_born_charges_e": {"Nb": 5.62, "O": -2.2, "Pb": 3.3, "Si": 3.98, "Ta": 5.81}}, "run_times": ["r²SCAN+rVV10 relaxation, perturbation theory with a field and Allen–Feldman sums in our DFT code (98 atoms): 636 s on 16 vCPUs (AMD EPYC)."]}